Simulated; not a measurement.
{"formula": "HoRh3B2", "space_group": "P6/mmm", "property": "electric field gradients and quadrupole couplings", "method": {"name": "r²SCAN", "program": "our DFT code", "known_error": "In our tests on 74 crystals, 83 quadrupole couplings of various elements lay typically 10% from the measured ones, and within 25% four times in five, though small ones can be far off."}, "notes": ["The gradients are for atoms at rest. Vzz is the tensor's principal value of largest size. A coupling is the size of eQVzz/h, for the isotope's tabulated quadrupole moment Q (Stone, IAEA, INDC(NDS)-0833, 2021).", "In our tests on five metals of lanthanides with 4f in the core, each relaxed in both codes, our DFT code's and VASP's gradients at atoms other than the lanthanide and Pt differed by up to a quarter, and small ones and their asymmetries by more.", "Any hyperfine field from the 4f moments of Ho is left out.", "The remaining notes are on the crystal's structure and ground state.", "Ho is calculated as trivalent, with its 4f electrons held in the core, so their moment and levels are left out. Its PAW file is pslibrary's, regenerated with an added f projector that was set by agreement with VASP."], "caution": "Some of these results are doubtful; see the notes after them.", "structure": {"cell": {"a": 5.378, "c": 3.11}, "sites": [["Ho", "1a", 0, 0, 0], ["Rh", "3g", 0.5, 0, 0.5], ["B", "2c", "1/3", "2/3", 0]], "relaxed_in": "r²SCAN", "starting_structure": "a calculated one from the Materials Project"}, "values": {"sites": {"Ho": {"Vzz_1e21_V_per_m2": null}, "Rh": {"Vzz_1e21_V_per_m2": 6.79, "asymmetry": 0.76}, "B": {"Vzz_1e21_V_per_m2": -0.43, "asymmetry": 0.0, "Vzz_axis": "along c", "isotope": "11B", "quadrupole_coupling_size_MHz": 0.424, "highest_NQR_line_MHz": 0.212}}}, "ground_state": {"method": "r²SCAN", "program": "our DFT code", "energy_above_hull_meV_per_atom": 0, "magnetic_order_without_4f_moments": "none"}, "notes_on_the_results": {"notes": ["In 10²¹ V/m², Vzz comes out as +19.1 (asymmetry 0.00) at Ho. That isn't given as a value, since the 4f electrons are frozen as a round shell, which leaves out their own gradient.", "By Löwdin's projections, B's p orbital along the axis of Vzz holds 0.86 electrons, and the two across it 0.83 each on average. These counts move charge from anions to cations, so they compare only between sites with like neighbours, and to about 0.03 electron. In our tests an imbalance of under 0.2 electron followed the gradient poorly.", "At Rh, a coarser mesh of k-points may change the gradient by up to a quarter, or by 0.04 × 10²¹ V/m² where it is small."]}, "run_times": {"this_property": ["Our DFT code, r²SCAN single point with electric field gradients, 2 runs (6 atoms): 17 s (2,880 k-points) and 23 s (5,850 k-points) on 4 vCPUs (AMD EPYC).", "Our DFT code, r²SCAN single point (6 atoms, 1,296 k-points): 13 s on 4 vCPUs (AMD EPYC).", "Together these used 3.5 vCPU-minutes."]}}